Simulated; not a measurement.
{"formula": "Y4SbAs2P", "space_group": "P2/m", "property": "optical response and colour of a metal", "method": {"name": "r²SCAN+rVV10", "program": "dft", "known_error": "In our tests on 21 metals, its reflectance near 633 nm missed the measured one by 4 percentage points in the median, but by 19 to 28 in copper, TiN and AuAl₂, and in an earlier test by 38 in VN."}, "notes": ["The spectrum is that of independent particles, without local fields or spin–orbit coupling. The free electrons' damping isn't calculated, but taken as 0.1 eV. The transitions between bands are smeared by 0.1 eV, and their lifetimes, which would smooth peaks and dips, are left out.", "A reflectance is a flat surface's at normal incidence, and the colour is that of its mirror reflection in daylight. They and ε are means over polarisations. The film is free-standing and has that mean ε, and the sunlight is AM1.5G. The sphere is far smaller than the wavelength, and a value for a range is a mean over photon energy. The dip is the lowest clear local minimum from 390 to 750 nm, and its place is only rough.", "The lowest plasmon is taken as the first energy at which ε₁ rises through zero with an ε₂ under 2, or under 5 if that zero is sharp. The strongest peak of energy loss can lie far higher. Over 8 eV ε₁ often grazes zero, so the plasmon can be many eV wide, and another zero could have counted. Its energy hasn't been tested against measurement."], "values": {"unscreened_plasma_energy_of_free_electrons_eV": 1.76, "least_unscreened_plasma_energy_over_polarisations_eV": 1.64, "polarisation_of_plasmon_and_onset": "in the direction in which the crystal conducts best", "lowest_plasmon_eV": 15.99, "interband_onset_eV": null, "reflectance_percent": {"450 nm": 34, "550 nm": 35, "633 nm": 37, "650 nm": 37}, "permittivity_at_633_nm": {"ε1": 7.7, "ε2": 10}, "dip_in_reflectance": {"wavelength_nm": 420, "reflectance_percent": 34}, "interband_ε2": {"0.5 eV": 4.6, "0.75 eV": 1.8, "1 eV": 7.4, "1.25 eV": 12, "1.5 eV": 13, "2 eV": 10, "3 eV": 8.6, "5 eV": 9.0}, "colour_CIELAB": {"L*": 66, "a*": 0, "b*": 1, "C*": 1}, "sunlight_absorbed_by_an_opaque_piece_percent": 63, "daylight_through_a_10_nm_film_percent": 40, "width_of_hyperbolic_range_eV": 0.0, "absorption_of_a_small_sphere_in_water_um2_per_um3": {"400 to 700 nm": 12, "700 to 1350 nm": 4.5}, "mean_interband_ε2_from_800_to_2500_nm": 7.6}, "structure": {"cell": {"a": 7.184, "b": 4.14, "c": 7.202, "beta": 109.41}, "sites": [["Y", "2m", 0.2511, 0, 0.7408], ["Y", "2n", 0.2587, 0.5, 0.2631], ["Sb", "1a", 0, 0, 0], ["As", "1e", 0.5, 0.5, 0], ["As", "1g", 0.5, 0, 0.5], ["P", "1f", 0, 0.5, 0.5]], "relaxed_in": "r²SCAN+rVV10", "starting_structure": "a calculated one from the Alexandria database"}, "ground_state": {"method": "r²SCAN+rVV10", "program": "dft", "energy_above_hull_meV_per_atom": 42, "magnetic_order": "none"}, "notes_on_the_results": {"notes": ["The free electrons' plasma energy is 1.76 eV (1.9 at 34° from a, 1.7 at 54° from c and 1.6 along b). The plasmon is given for light polarised in the direction in which the crystal conducts best. That polarisation's ε₁ first rises through zero at 0.53 eV, but with an ε₂ of 4.2 that is too damped to count as a plasmon. With such a loss a zero counts only if its width is under a fifth of its energy, and this one's width is 0.12 eV, which depends on the assumed damping. The lowest zero that is sharp, or has little loss, is the plasmon at 15.99 eV.", "Up to 8 eV, the mean ε₂ of the transitions between bands has local peaks of 13 at 1.4 eV, 11 at 3.4 eV and 7.8 at 7.7 eV. For light polarised in the direction in which the crystal conducts best, the ε₂ of the transitions between bands is already over 1 at 0.3 eV, the lowest energy that is looked at, so no onset is given. A clear window, in which it stays under 1 just above the plasmon, is looked for only where the plasmon lies under 5 eV.", "Between 0.5 and 5 eV, a small sphere of it in water absorbs with its most prominent peak at 0.52 eV, where its cross-section for each volume is 8.3 μm² per μm³ and ε is −2.2 + 5.7i for the polarisation that absorbs most. By 5 eV that cross-section has risen further, to 44. The sphere's plasmon needs ε₁ near −3.5 and a small ε₂."]}, "run_times": {"this_property": ["r²SCAN+rVV10 single point with independent-particle optics (8 atoms, 288 k-points, 72-point k-mesh for the optics, 126 bands, k·p interpolation between the k-points): 34 s on 16 vCPUs (AMD EPYC)."]}}